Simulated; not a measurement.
{"film": "amorphous InGaZnO₄ of low density (4.75 g/cm³)", "defect": "none", "method": "Plane-wave PAW DFT in VASP 6.6.1, with the potentials In_d, Ga_d_GW, Zn, O and H, at 450 eV, in a periodic amorphous cell of about 72 metal atoms, made self-consistent at the one k-point (¼, ¼, ¼). Each run begins with a rough one in PBEsol, which in a charged cell gives a BRMIX warning, as it starts from neutral atoms. Every run is a single point at a structure that r²SCAN relaxed in our DFT code, in a cell that a learned potential had quenched. The O K edge is the absorption of X-rays by one O's 1s electron, in the dipole approximation, as the mean of three polarisations. The cell is made self-consistent, without spin, with a whole 1s electron or half of one taken from that O and from the cell, in the meta-GGA r²SCAN or LAK. With that density held, the empty levels are found at four special k-points. A line's energy is its level, plus the cost in total energy of the whole hole in the same functional, plus one constant for each method, which puts crystalline ZnO's highest peak at 537.6 eV, the median of seven published spectra, which span 1.1 eV. Lines are Gaussians, 1 eV wide at half height, and there are no vibrations or excitations of a second electron. Everything is for 528 to 548 eV. The edge is where the cross-section first reaches 0.25 Mb, the mean energy is weighted by it, and a peak is a maximum that stands out by 3% of the highest. An initial-state shift is the depth of r²SCAN's 1s level with no hole, less the mean in the perfect cell. The O were drawn at random. In, Ga and Zn count as bonded to O within 2.65, 2.35 and 2.5 Å, and to H within 2.45, 2.2 and 2.25, and H to O within 1.3.", "film's_making": "The film is modelled by 8 cubic, periodic and stoichiometric cells of 168 atoms, with no surface and no hydrogen of their own. A learned potential cooled each from a melt, at 10 K/ps from 1,900 to 700 K, in a swollen box that it then released, which left it less dense, with wider voids. r²SCAN relaxed the cells to zero pressure, though a cube keeps a shear stress of about 1 GPa, and aged them: it put a vacancy (neutral, and +2) or a proton at each O, or a hydride beside each metal atom, relaxed, undid that and relaxed again, and kept any form that was over 0.04 eV lower with no O–O or metal–metal bond. A wider search can still find lower ones. A sputtered or ALD film isn't made so, and its structure may differ.", "known_errors": "At three sites in r²SCAN with a whole hole, a 3×3×3 mesh in place of the four k-points changed the cross-section by 1% on average, and moved the edge and peaks by at most 0.1 eV, though a faint peak can come or go. No larger cell was tried, and no second code has repeated a spectrum.", "lab_check": "Six measured peaks of crystalline β-Ga₂O₃, In₂O₃ and Mg(OH)₂ were compared with our nearest ones. On the scale that we had fixed beforehand, from the highest peaks of ZnO and MgO, r²SCAN's with a whole hole were 1.0 eV off on average, or 30% of the peaks' spacing, which misses our bar of 15%. That matched different peaks of MgO, so after seeing the spectra we set the scale here on ZnO alone. On it the miss is 0.5 eV (15%) with a whole hole in either functional, which is no fresh test. Half a hole does as well on the oxides, but gives no separate first peak in the hydroxide. The heights weren't checked, and we found no measured spectrum of a film like these or of a defect.", "series": "O K edges: perfect cells of amorphous InGaZnO₄ of low density (4.75 g/cm³)", "cell": {"name": "cell 7", "atoms": "In24 Ga24 Zn24 O96", "side_Å": 13.74, "film's_density_g/cm³": 4.75}, "atoms": [{"O": "atom 150", "neighbours_(and_how_many_O_each_metal_has)": "Ga at 1.83 Å (4 O), Zn at 1.98 Å (4 O), In at 2.09 Å (5 O)", "initial-state_shift_in_r²SCAN_eV": -0.03, "cross-section_in_Mb_at_every_0.5_eV_from_528_eV": {"r²SCAN, whole hole": "0.00 0.00 0.00 0.00 0.00 0.03 0.09 0.24 0.47 0.68 0.93 1.06 0.90 0.77 0.65 0.55 0.63 0.67 0.63 0.61 0.61 0.59 0.58 0.59 0.60 0.59 0.55 0.49 0.46 0.45 0.44 0.41 0.39 0.38 0.36 0.37 0.40 0.43 0.41 0.38 0.38"}, "peaks_in_eV_(and_Mb)": {"r²SCAN, whole hole": "533.4 (1.06), 536.4 (0.67), 546.5 (0.43)", "r²SCAN, half a hole": "533.5 (1.07), 536.2 (0.86), 538.9 (0.73), 546.1 (0.49)", "LAK, whole hole": "533.1 (0.98), 536.2 (0.68), 539.0 (0.57), 546.3 (0.42)"}, "edge_eV": {"r²SCAN, whole hole": 531.54, "r²SCAN, half a hole": 531.47, "LAK, whole hole": 531.38}, "mean_energy_eV": {"r²SCAN, whole hole": 538.61, "r²SCAN, half a hole": 538.85, "LAK, whole hole": 538.51}}, {"O": "atom 141", "neighbours_(and_how_many_O_each_metal_has)": "Ga at 1.83 Å (4 O), Zn at 2.03 Å (4 O), In at 2.17 Å (5 O)", "initial-state_shift_in_r²SCAN_eV": 0.21, "cross-section_in_Mb_at_every_0.5_eV_from_528_eV": {"r²SCAN, whole hole": "0.00 0.00 0.00 0.00 0.00 0.01 0.05 0.15 0.33 0.51 0.75 1.03 1.08 0.99 0.96 0.89 0.79 0.72 0.66 0.66 0.64 0.55 0.53 0.54 0.54 0.49 0.43 0.40 0.40 0.39 0.38 0.37 0.37 0.38 0.38 0.39 0.40 0.38 0.37 0.39 0.43"}, "peaks_in_eV_(and_Mb)": {"r²SCAN, whole hole": "533.8 (1.10)", "r²SCAN, half a hole": "535.5 (1.11)", "LAK, whole hole": "533.8 (1.08)"}, "edge_eV": {"r²SCAN, whole hole": 531.79, "r²SCAN, half a hole": 531.68, "LAK, whole hole": 531.77}, "mean_energy_eV": {"r²SCAN, whole hole": 538.47, "r²SCAN, half a hole": 538.7, "LAK, whole hole": 538.47}}, {"O": "atom 147", "neighbours_(and_how_many_O_each_metal_has)": "Ga at 1.89 Å (5 O), Zn at 1.97 Å (4 O), In at 2.04 Å (5 O)", "initial-state_shift_in_r²SCAN_eV": -0.33, "cross-section_in_Mb_at_every_0.5_eV_from_528_eV": {"r²SCAN, whole hole": "0.00 0.00 0.00 0.00 0.00 0.03 0.10 0.21 0.31 0.43 0.69 0.91 0.89 0.84 0.86 0.79 0.62 0.52 0.52 0.57 0.65 0.78 0.85 0.84 0.73 0.57 0.48 0.41 0.39 0.42 0.40 0.38 0.43 0.51 0.51 0.46 0.44 0.45 0.45 0.43 0.42"}, "peaks_in_eV_(and_Mb)": {"r²SCAN, whole hole": "533.6 (0.93), 539.2 (0.85), 542.5 (0.43), 544.8 (0.52)", "r²SCAN, half a hole": "535.1 (0.98), 539.5 (1.00), 544.5 (0.60)", "LAK, whole hole": "533.2 (0.83), 534.8 (0.85), 539.2 (0.80), 542.4 (0.42), 544.6 (0.52)"}, "edge_eV": {"r²SCAN, whole hole": 531.68, "r²SCAN, half a hole": 531.85, "LAK, whole hole": 531.52}, "mean_energy_eV": {"r²SCAN, whole hole": 538.98, "r²SCAN, half a hole": 539.28, "LAK, whole hole": 538.91}}, {"O": "atom 118", "neighbours_(and_how_many_O_each_metal_has)": "Ga at 1.80 Å (4 O), Zn at 1.95 Å (4 O), In at 2.13 Å (5 O)", "initial-state_shift_in_r²SCAN_eV": -0.37, "cross-section_in_Mb_at_every_0.5_eV_from_528_eV": {"r²SCAN, whole hole": "0.00 0.00 0.00 0.00 0.00 0.02 0.06 0.16 0.28 0.41 0.57 0.74 0.91 0.98 0.97 0.99 1.00 0.93 0.80 0.71 0.63 0.56 0.55 0.55 0.47 0.43 0.43 0.46 0.48 0.45 0.38 0.33 0.33 0.32 0.32 0.33 0.36 0.40 0.41 0.40 0.40"}, "peaks_in_eV_(and_Mb)": {"r²SCAN, whole hole": "535.9 (1.01), 542.0 (0.48)", "r²SCAN, half a hole": "536.5 (1.22), 541.8 (0.66)", "LAK, whole hole": "534.0 (0.96), 541.9 (0.46)"}, "edge_eV": {"r²SCAN, whole hole": 531.86, "r²SCAN, half a hole": 532.17, "LAK, whole hole": 531.8}, "mean_energy_eV": {"r²SCAN, whole hole": 538.56, "r²SCAN, half a hole": 538.93, "LAK, whole hole": 538.44}}, {"O": "atom 84", "neighbours_(and_how_many_O_each_metal_has)": "Zn at 1.89 Å (4 O), Zn at 2.01 Å (4 O), In at 2.07 Å (5 O)", "initial-state_shift_in_r²SCAN_eV": -0.37, "cross-section_in_Mb_at_every_0.5_eV_from_528_eV": {"r²SCAN, whole hole": "0.00 0.00 0.00 0.00 0.04 0.12 0.22 0.35 0.51 0.67 0.81 0.87 0.93 0.93 0.86 0.80 0.74 0.69 0.61 0.53 0.48 0.46 0.46 0.44 0.43 0.46 0.52 0.55 0.50 0.42 0.35 0.31 0.31 0.33 0.37 0.41 0.43 0.42 0.43 0.43 0.42"}, "peaks_in_eV_(and_Mb)": {"r²SCAN, whole hole": "534.2 (0.94), 541.4 (0.55)", "r²SCAN, half a hole": "534.3 (1.07), 541.2 (0.69)", "LAK, whole hole": "534.1 (0.90), 541.3 (0.53)"}, "edge_eV": {"r²SCAN, whole hole": 531.13, "r²SCAN, half a hole": 531.01, "LAK, whole hole": 531.03}, "mean_energy_eV": {"r²SCAN, whole hole": 538.35, "r²SCAN, half a hole": 538.49, "LAK, whole hole": 538.27}}, {"O": "atom 116", "neighbours_(and_how_many_O_each_metal_has)": "Ga at 1.87 Å (5 O), Ga at 1.87 Å (4 O), Ga at 1.96 Å (5 O)", "initial-state_shift_in_r²SCAN_eV": 0.35, "cross-section_in_Mb_at_every_0.5_eV_from_528_eV": {"r²SCAN, whole hole": "0.00 0.00 0.00 0.00 0.00 0.00 0.00 0.01 0.04 0.10 0.19 0.34 0.61 1.04 1.32 1.15 0.99 0.97 1.03 1.08 1.02 0.94 0.94 0.82 0.64 0.60 0.55 0.50 0.44 0.36 0.32 0.29 0.28 0.29 0.29 0.28 0.28 0.28 0.32 0.35 0.34"}, "peaks_in_eV_(and_Mb)": {"r²SCAN, whole hole": "535.0 (1.32), 537.5 (1.08)", "r²SCAN, half a hole": "537.6 (1.30), 538.9 (1.27)", "LAK, whole hole": "535.0 (1.21), 537.5 (1.02)"}, "edge_eV": {"r²SCAN, whole hole": 533.25, "r²SCAN, half a hole": 533.46, "LAK, whole hole": 533.27}, "mean_energy_eV": {"r²SCAN, whole hole": 538.76, "r²SCAN, half a hole": 539.28, "LAK, whole hole": 538.76}}, {"O": "atom 148", "neighbours_(and_how_many_O_each_metal_has)": "Ga at 1.83 Å (4 O), Zn at 2.00 Å (4 O), In at 2.06 Å (5 O)", "initial-state_shift_in_r²SCAN_eV": 0.12, "cross-section_in_Mb_at_every_0.5_eV_from_528_eV": {"r²SCAN, whole hole": "0.00 0.00 0.00 0.00 0.00 0.01 0.05 0.14 0.26 0.46 0.76 0.86 0.88 0.98 1.16 1.16 0.96 0.79 0.69 0.73 0.72 0.60 0.50 0.44 0.42 0.40 0.34 0.30 0.32 0.32 0.31 0.33 0.37 0.39 0.37 0.35 0.37 0.41 0.44 0.44 0.41"}, "peaks_in_eV_(and_Mb)": {"r²SCAN, whole hole": "535.2 (1.20), 537.7 (0.74), 544.5 (0.39), 547.1 (0.45)", "r²SCAN, half a hole": "535.6 (1.27), 537.5 (1.07), 544.1 (0.45), 546.9 (0.49)", "LAK, whole hole": "535.0 (1.17)"}, "edge_eV": {"r²SCAN, whole hole": 531.98, "r²SCAN, half a hole": 532.14, "LAK, whole hole": 531.93}, "mean_energy_eV": {"r²SCAN, whole hole": 538.42, "r²SCAN, half a hole": 538.72, "LAK, whole hole": 538.34}}, {"O": "atom 104", "neighbours_(and_how_many_O_each_metal_has)": "Ga at 1.84 Å (5 O), Ga at 1.87 Å (5 O), In at 2.09 Å (4 O)", "initial-state_shift_in_r²SCAN_eV": 0.08, "cross-section_in_Mb_at_every_0.5_eV_from_528_eV": {"r²SCAN, whole hole": "0.00 0.00 0.00 0.00 0.00 0.01 0.04 0.12 0.22 0.32 0.47 0.59 0.73 1.04 1.20 0.99 0.83 0.74 0.64 0.58 0.57 0.58 0.59 0.65 0.75 0.70 0.58 0.54 0.51 0.45 0.41 0.41 0.42 0.48 0.55 0.53 0.46 0.42 0.39 0.39 0.39"}, "peaks_in_eV_(and_Mb)": {"r²SCAN, whole hole": "534.9 (1.20), 540.1 (0.75), 545.2 (0.55)", "r²SCAN, half a hole": "535.2 (1.15), 539.8 (0.85), 544.9 (0.66)", "LAK, whole hole": "534.9 (1.11), 540.1 (0.72), 545.1 (0.55)"}, "edge_eV": {"r²SCAN, whole hole": 532.17, "r²SCAN, half a hole": 532.03, "LAK, whole hole": 532.17}, "mean_energy_eV": {"r²SCAN, whole hole": 539.13, "r²SCAN, half a hole": 539.47, "LAK, whole hole": 539.13}}], "mean_spectrum_of_those_atoms": {"cross-section_in_Mb_at_every_0.5_eV_from_528_eV": {"r²SCAN, whole hole": "0.00 0.00 0.00 0.00 0.01 0.03 0.08 0.17 0.30 0.45 0.65 0.80 0.87 0.95 1.00 0.92 0.82 0.75 0.70 0.68 0.67 0.63 0.62 0.61 0.57 0.53 0.49 0.46 0.44 0.41 0.37 0.35 0.36 0.38 0.39 0.39 0.39 0.40 0.40 0.40 0.40", "r²SCAN, half a hole": "0.00 0.00 0.00 0.00 0.01 0.04 0.10 0.20 0.28 0.39 0.54 0.70 0.81 0.91 0.98 1.00 0.99 0.94 0.89 0.86 0.80 0.78 0.80 0.77 0.73 0.68 0.64 0.61 0.57 0.51 0.46 0.43 0.45 0.46 0.45 0.45 0.46 0.45 0.45 0.45 0.44", "LAK, whole hole": "0.00 0.00 0.00 0.00 0.01 0.04 0.10 0.20 0.33 0.49 0.68 0.78 0.84 0.93 0.96 0.87 0.80 0.73 0.66 0.64 0.63 0.60 0.60 0.58 0.54 0.50 0.46 0.44 0.43 0.40 0.37 0.36 0.36 0.38 0.39 0.38 0.39 0.39 0.39 0.39 0.39"}, "peaks_in_eV_(and_Mb)": {"r²SCAN, whole hole": "534.9 (1.00)", "r²SCAN, half a hole": "535.5 (1.00)", "LAK, whole hole": "534.8 (0.96)"}, "edge_eV": {"r²SCAN, whole hole": 531.8, "r²SCAN, half a hole": 531.81, "LAK, whole hole": 531.7}, "mean_energy_eV": {"r²SCAN, whole hole": 538.66, "r²SCAN, half a hole": 538.97, "LAK, whole hole": 538.61}}, "run_times": ["r²SCAN ground state, with core levels and field gradients, in VASP (168 atoms): 931 s on 16 vCPUs (AMD EPYC).", "r²SCAN single point with a core hole, and its absorption at that density, in VASP, 8 runs (168 atoms): 2,564 to 4,154 s each on 16 vCPUs (AMD EPYC, Intel Xeon).", "r²SCAN single point with half a core hole, and its absorption at that density, in VASP, 8 runs (168 atoms): 2,098 to 4,249 s each on 16 vCPUs (AMD EPYC).", "LAK single point with a core hole, and its absorption at that density, in VASP, 8 runs (168 atoms): 2,667 to 5,051 s each on 16 vCPUs (AMD EPYC, Intel Xeon).", "LAK ground state, with core levels and field gradients, in VASP (168 atoms): 1,372 s on 16 vCPUs (AMD EPYC)."]}